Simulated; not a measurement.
{"formula": "C3H9Al3NO14P3", "space_group": "Cc", "property": "refractive index and optical absorption", "method": {"name": "r²SCAN+rVV10 by independent particles, moved to HSE06's gap, without excitons, local fields, phonons or spin–orbit coupling", "program": "dft", "known_error": "In our tests on 54 crystals with direct gaps over 1.2 eV, it missed the refractive index measured below the gap by 3% on average, while Abbe numbers were about a quarter too high, and absorption near the edge was often only half the measured."}, "notes": ["The onsets share the error of HSE06's gap. In our tests on 19 crystals other than halides to which it gave over 6 eV, HSE06 missed the measured gap, mostly an edge of absorption, by 0.65 eV on average, and was usually too narrow.", "Coordinates of k are in the reciprocal axes of the conventional cell.", "The remaining notes are on the crystal's structure and ground state.", "The gap in r²SCAN+rVV10 is typically 20 to 30% too narrow, by our tests."], "caution": "Some of these results are doubtful; see the notes after them.", "structure": {"cell": {"a": 12.875, "b": 12.449, "c": 8.555, "beta": 95.66}, "sites": [["N", "4a", 0.0021, 0.2458, -0.0043], ["H", "4a", 0.0227, 0.1132, 0.851], ["H", "4a", 0.0242, 0.2403, 0.7571], ["H", "4a", 0.0706, 0.4493, 0.7409], ["H", "4a", 0.1333, 0.2001, 0.8862], ["H", "4a", 0.1448, 0.2787, 0.1116], ["H", "4a", 0.3555, 0.3282, 0.478], ["H", "4a", 0.3632, 0.2042, 0.5807], ["H", "4a", 0.3622, 0.208, 0.371], ["H", "4a", 0.4683, 0.0299, 0.3236], ["Al", "4a", 0.1001, 0.3912, 0.4175], ["Al", "4a", 0.2339, 0.0226, 0.2135], ["Al", "4a", 0.367, 0.3661, 0.9121], ["C", "4a", 0.0486, 0.1966, 0.8654], ["C", "4a", 0.0606, 0.2871, 0.1154], ["C", "4a", 0.3889, 0.2478, 0.4815], ["P", "4a", 0.1149, 0.1398, 0.4662], ["P", "4a", 0.2512, 0.4836, 0.1788], ["P", "4a", 0.3608, 0.1259, 0.9602], ["O", "4a", -0.0017, 0.1223, 0.4768], ["O", "4a", 0.0238, 0.3334, 0.2285], ["O", "4a", 0.044, 0.468, 0.8419], ["O", "4a", 0.1453, 0.2562, 0.4781], ["O", "4a", 0.1422, 0.0906, 0.3101], ["O", "4a", 0.1589, 0.4517, 0.6031], ["O", "4a", 0.1747, 0.0786, 0.6017], ["O", "4a", 0.216, 0.4178, 0.3132], ["O", "4a", 0.2951, 0.1148, 0.1002], ["O", "4a", 0.2936, 0.4082, 0.059], ["O", "4a", 0.3407, 0.4405, 0.741], ["O", "4a", 0.3302, 0.2319, 0.8771], ["O", "4a", 0.3329, 0.0318, 0.8452], ["O", "4a", 0.4755, 0.1207, 0.0164]], "relaxed_in": "r²SCAN+rVV10", "starting_structure": "a calculated one from the Materials Project"}, "values": {"refractive_index_at_long_wavelengths": 1.54, "electronic_permittivity": 2.38, "refractive_index_at_589_nm": 1.55, "refractive_index_at_589_nm_by_polarisation": {"along b": 1.53, "at 15° from a": 1.55, "at 21° from c": 1.58}, "birefringence_at_long_wavelengths": 0.04, "birefringence_at_589_nm": 0.044, "abbe_number": 71, "onset_of_direct_absorption_at_1_per_μm_eV": 6.64, "onset_above_band_gap_eV": 0.02, "onset_of_direct_absorption_at_10_per_μm_eV": 6.65, "direct_absorption_at_589_nm_per_μm": 0, "efficiency_of_an_ideal_solar_cell_0.5_μm_thick_by_direct_absorption_percent": 0.0}, "ground_state": {"method": "r²SCAN+rVV10", "program": "dft", "energy_above_hull_meV_per_atom": 67, "magnetic_order": "none"}, "notes_on_the_results": {"notes": ["Every transition is moved up by 1.16 eV, which makes the least direct gap 6.64 eV, as in HSE06. That is also its band gap, to within 0.02 eV.", "The transition across r²SCAN+rVV10's least direct gap, at the zone-boundary point k = (1, 0, 0), is allowed: its Kane energy 2|p|²/m is 1.31 eV, as a mean over polarisations.", "Some polarisation reaches 1 per μm at 6.64 eV, but from 6.97 to 7.13 eV none does, and only at 7.99 eV do they all. The first polarisation lies at 25° from c and the last at 4° from a, 75° apart. In between, the strongest absorption falls back to 0.59 per μm, at 7.00 eV.", "Up to 14 eV, the mean ε₂, smoothed by 0.1 eV, has peaks of 2.4 at 6.8 eV and 2.4 at 11.9 eV.", "A weaker band lies below the main absorption, and the onset at 1 per μm may be either's."]}, "run_times": {"this_property": ["HSE06 single point with band energies (66 atoms, 12 k-points, bands at 5 k-points): 54 s on 32 vCPUs (AMD EPYC).", "r²SCAN+rVV10 single point with independent-particle optics (66 atoms, 30 k-points, 15-point k-mesh for the optics, 297 bands, k·p interpolation between the k-points): 74 s on 16 vCPUs (AMD EPYC).", "r²SCAN+rVV10 single point with independent-particle optics (66 atoms, 30 k-points, 1 k-point for the optics, 109 empty bands): 53 s on 16 vCPUs (AMD EPYC).", "Together these used 63 vCPU-minutes."]}}